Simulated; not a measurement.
{"formula": "Cr3Ir", "space_group": "Pm-3n", "property": "relaxed structure and ground state", "method": {"name": "rVV10", "program": "VASP 6.6.1", "in_general": "The crystal is relaxed with density functional theory in VASP, a plane-wave PAW code, using rVV10, a nonlocal van der Waals functional, with spin. DFT starts from a learned potential's guess (PET-MAD or PET-OMat) where that lies near the starting structure, and from the starting structure too where the guess goes far. A few collinear magnetic orders are tried wherever a moment survives, and the relaxation keeps the starting symmetry unless such an order lowers it. All this is at 0 K, for perfectly ordered crystals, without zero-point energy, spin–orbit coupling or a Hubbard U. VASP gives the energies, forces and stresses, and our own optimiser moves the atoms and the cell, with the stress corrected for the finite cutoff.", "caveats": ["This functional's exchange is a GGA's, which makes a magnetic insulator's gap far too narrow, or closes it. In our test rev-vdW-DF2 gave NiCl₂ 1.0 eV, where HSE06 gave 4.2."]}, "notes": ["This functional's exchange is a GGA's, which makes a magnetic insulator's gap far too narrow, or closes it. In our test rev-vdW-DF2 gave NiCl₂ 1.0 eV, where HSE06 gave 4.2."], "values": {"volume_Å3_per_atom": 12.94, "density_g_per_cm3": 11.17, "formation_energy_eV_per_atom": -0.045, "band_gap_eV": 0.0, "magnetic_order": "antiferromagnetic", "net_spin_moment_μB_per_formula_unit": 0.0, "largest_atomic_spin_moment_μB": 0.91}, "structure": {"cell": {"a": 4.695}, "sites": [["Cr", "6c", 0.25, 0, 0.5], ["Ir", "2a", 0, 0, 0]], "relaxed_in": "rVV10", "starting_structure": "a measured one from the Crystallography Open Database", "before_relaxation": {"space_group": "Pm-3n", "cell": {"a": 4.685}, "sites": [["Cr", "6c", 0.25, 0, 0.5], ["Ir", "2a", 0, 0, 0]]}}, "measured": ["Measured at an unlisted temperature: a = 4.685 Å (Flükiger et al., Journal of Physics and Chemistry of Solids 32, 459, 1971; COD 1524369). The relaxed volume is 0.6% larger."], "notes_on_the_results": {"notes": ["Relaxed Cr₃Ir: space group Pm-3n, 8 atoms in the primitive cell, 12.94 Å³ per atom, 11.17 g/cm³", "Neighbours: Cr has 10 Cr (2 at 2.35 and 8 at 2.88 Å) and 4 Ir at 2.62 Å. Ir has 12 Cr at 2.62 Å [icosahedron].", "Formation energy: −0.045 eV per atom, from antiferromagnetic bcc Cr (space group Im-3m) and fcc Ir (space group Fm-3m).", "Magnetism: antiferromagnetic, with no net moment. Spins are opposed in all of the Cr–Cr pairs at 2.35 Å and in half at 2.88 Å. The spins form alternating (111) layers, 1.4 Å apart. The moments within atomic spheres, whose radii are about 0.4 of each atom's shortest bond and so grow with it, are Cr ±0.91 μB. DFT often gives a metal weak moments that the real one lacks, so these may not be real.", "This is the lowest state found from 18 collinear starts. On the structure relaxed from parallel spins, rougher runs with fewer k-points give the states these energies in meV per Cr, by the share of Cr–Cr pairs that are opposed: this order (all at 2.34 Å, half at 2.86 Å and none at 4.67 Å), −7.3; all at 2.34 Å and none at 4.67 Å (0.5 μB on only 1/3 of the Cr), −0.4; no moments, 0; all at 2.34 Å and 2/3 at 4.67 Å (0.6 μB on only 1/3 of the Cr), +0.6. With each relaxed and with the full k-points, this state lies 11.9 meV per Cr below the state without moments. The list leaves out further states, from −2.2 up.", "This order strains the crystal by up to 0.7%, which is averaged out in the structure above.", "Band gap (rVV10): none, so it is a metal. The density of states at the Fermi level, averaged over about 0.1 eV, is 1.27 per eV per atom."]}, "run_times": {"this_calculation": ["VASP, rVV10 single point, 15 runs (8 atoms): from 33 s (256 k-points, light settings) to 5.8 min (500 k-points, spin-polarised) on 16 vCPUs, summing to 33 min.", "VASP, rVV10 single point, 7 runs (16 atoms, 128 k-points, spin-polarised, light settings): 4.9 to 8.2 min each on 32 vCPUs, summing to 43 min.", "The learned potential PET-OMat, finite-difference Hessian to precondition DFT's relaxation, 5 runs (8 atoms): 7 s each on 4 vCPUs (Intel Xeon), summing to 35 s.", "VASP, rVV10 relaxation, 5 runs (8 atoms, 256 k-points): from 1.8 min (3 steps) to 13 min (spin-polarised, 5 steps) on 16 vCPUs (AMD EPYC), summing to 33 min.", "VASP, rVV10 single point with band energies (8 atoms, 500 k-points, bands at 125 k-points, spin-polarised): 7.0 min on 16 vCPUs (AMD EPYC).", "Together these used 43 vCPU-hours."]}}